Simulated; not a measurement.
{"material": "amorphous B₀.₉Al₀.₁O₁.₂₉N₀.₁₄ on GaN", "family": "amorphous insulators on GaN and silicon carbide", "design": {"channel": "GaN", "host": "B", "guest": "Al", "share": 0.1, "nitrogen": 0.1}, "what": "one cell of amorphous B₀.₉Al₀.₁O₁.₂₉N₀.₁₄", "formula": "Al6B50N8O72", "method": "Quenched from the melt with the learned potential PET-MAD, which also gave the vibrations, and relaxed with its cell in r²SCAN (our DFT code). The gap with vibrations is from one snapshot, so its difference from the gap at rest is noisy. A gap is at Γ. It passes over one filled level for every 20 anions, and up to as many empty ones that are spread over fewer than ten atoms. The optical permittivity is from r²SCAN in VASP.", "check_against_measurements": {"summary": "Barriers for holes were compared with 18 photoemission values from three groups, mostly of simple oxides on GaN. A change of insulator within one group's values was 0.63 eV off, against 1.03 eV for predicting no change, but among the metal oxides alone it was hardly better than predicting no change. Barriers for electrons failed the same check (1.6 eV off, no better than no change), and oxynitrides, the interface's own dipole and the other properties are unchecked.", "properties": {"barrier for holes": {"bar": "missed, with an error in a change of 0.63 eV, where 0.5 was allowed and predicting no change gives 1.03", "least_change_taken_as_resolved": "0.65 eV"}}, "failed": {"barrier for electrons": "an error in a change of 1.63 eV, against a bar of 0.50 and 1.60 for predicting no change"}}, "known_limit": "Against 12 measured cases on GaN and SiC, ten of this method's conduction edges were within about 0.8 eV, as often high as low. MgO's was about 3 eV too low, and that of an oxide of Al and Ti 1.5 eV too high. So a change in the barrier for electrons between insulators was no better than predicting none.", "caveats": ["By our own rule, a cell is partly crystallised if its cations' strongest Bragg peak is over half a perfect crystal's. Glassy ones have 0.15 to 0.4 of it, and some lie between.", "The hybrid's gaps of these glasses can miss those of real films by about 2 eV either way. Silica's is 9.9 eV against a measured 8.9 (Afanas'ev and Stesmans, 2000), and MgO's barriers on GaN are 2.3 eV for holes and 0.1 for electrons, against a measured 1.2 and 2.8 (Supardan and colleagues, 2019)."], "quench_ps": 14.7, "partly_crystallised": false, "density_g_cm3": 1.851, "optical_permittivity_zz": 2.219, "gap_ev": {"r2scan": 4.989, "hse06": 6.064, "dielectric_dependent_pbe0": 8.907, "dielectric_dependent_pbe0_with_vibrations": 8.634}, "cations": {"Al": {"anions_around": 4.167, "median_bond_angstrom": 1.765}, "B": {"anions_around": 2.96, "median_bond_angstrom": 1.371}}, "largest_force_left_ev_angstrom": 0.031, "structure_from_learned_potential": {"lattice_angstrom": [[12.162, 0.0, 0.0], [0.0, 12.162, 0.0], [0.0, 0.0, 12.162]], "sites_fractional": [["Al", 0.3523, 0.7741, 0.5345], ["O", 0.9898, 0.367, 0.6179], ["O", 0.8217, 0.8903, 0.5071], ["B", 0.7748, 0.4991, 0.5111], ["N", 0.7436, 0.726, 0.9532], ["O", 0.0986, 0.618, 0.0263], ["O", 0.1305, 0.0892, 0.2842], ["O", 0.4075, 0.5022, 0.018], ["B", 0.4714, 0.9865, 0.2652], ["B", 0.6224, 0.2556, 0.3648], ["O", 0.0734, 0.5345, 0.3321], ["O", 0.5117, 0.7611, 0.3193], ["O", 0.6385, 0.8732, 0.8643], ["O", 0.0754, 0.0068, 0.6223], ["B", 0.7858, 0.6573, 0.0545], ["O", 0.8541, 0.9493, 0.9253], ["O", 0.1131, 0.073, 0.0947], ["Al", 0.5352, 0.5051, 0.9413], ["B", 0.3974, 0.3123, 0.1851], ["O", 0.4472, 0.063, 0.3466], ["O", 0.891, 0.0292, 0.388], ["O", 0.7718, 0.5499, 0.6123], ["B", 0.9908, 0.5906, 0.0364], ["Al", 0.1724, 0.0981, 0.5735], ["B", 0.0563, 0.9496, 0.7102], ["B", 0.7347, 0.8202, 0.5005], ["B", 0.1111, 0.6377, 0.6119], ["B", 0.2158, 0.7818, 0.7046], ["O", 0.3572, 0.704, 0.9641], ["O", 0.1423, 0.8902, 0.7668], ["B", 0.4504, 0.0837, 0.012], ["O", 0.4461, 0.4349, 0.8371], ["B", 0.7466, 0.6537, 0.6443], ["O", 0.1269, 0.9075, 0.3457], ["B", 0.1736, 0.9204, 0.8732], ["O", 0.4923, 0.9796, 0.0195], ["B", 0.2837, 0.7551, 0.901], ["O", 0.3108, 0.2597, 0.1201], ["O", 0.7901, 0.0804, 0.5439], ["Al", 0.2233, 0.3783, 0.182], ["B", 0.185, 0.6007, 0.7935], ["O", 0.1277, 0.2296, 0.594], ["B", 0.6624, 0.4625, 0.3433], ["B", 0.0675, 0.4209, 0.3396], ["B", 0.9151, 0.8976, 0.8457], ["B", 0.083, 0.6179, 0.408], ["O", 0.1273, 0.5678, 0.7015], ["O", 0.5193, 0.2426, 0.4202], ["O", 0.5532, 0.3198, 0.7238], ["O", 0.299, 0.287, 0.9278], ["O", 0.3516, 0.6255, 0.545], ["B", 0.8707, 0.7362, 0.9401], ["B", 0.3889, 0.1178, 0.6688], ["N", 0.574, 0.9977, 0.2024], ["O", 0.8114, 0.471, 0.9076], ["O", 0.6742, 0.3497, 0.3421], ["N", 0.6377, 0.1394, 0.3328], ["B", 0.6673, 0.0552, 0.2555], ["O", 0.1378, 0.3503, 0.7452], ["O", 0.6595, 0.8325, 0.4193], ["O", 0.966, 0.4802, 0.0268], ["B", 0.4241, 0.7902, 0.254], ["B", 0.8325, 0.9986, 0.4796], ["O", 0.2687, 0.7972, 0.4233], ["O", 0.3724, 0.7146, 0.1918], ["O", 0.7676, 0.1017, 0.9985], ["N", 0.2298, 0.7053, 0.8051], ["B", 0.0647, 0.0607, 0.9959], ["O", 0.5989, 0.6069, 0.8622], ["B", 0.6746, 0.8292, 0.9629], ["B", 0.5754, 0.2219, 0.6809], ["B", 0.7464, 0.2085, 0.0249], ["O", 0.7707, 0.0221, 0.2311], ["B", 0.7196, 0.0858, 0.6309], ["B", 0.1006, 0.4269, 0.8144], ["N", 0.9015, 0.6688, 0.0302], ["O", 0.9907, 0.4332, 0.8396], ["O", 0.0728, 0.5898, 0.5182], ["Al", 0.3223, 0.429, 0.9226], ["O", 0.727, 0.7348, 0.5727], ["O", 0.7422, 0.6066, 0.1398], ["O", 0.7485, 0.6791, 0.7561], ["N", 0.6918, 0.9996, 0.7036], ["O", 0.0274, 0.3664, 0.4278], ["O", 0.9549, 0.0455, 0.2021], ["O", 0.1074, 0.3609, 0.2545], ["N", 0.1855, 0.5041, 0.8748], ["B", 0.873, 0.0334, 0.2781], ["O", 0.6363, 0.4112, 0.976], ["B", 0.5495, 0.8008, 0.4189], ["B", 0.1614, 0.0136, 0.3635], ["B", 0.5725, 0.9495, 0.0934], ["B", 0.5247, 0.1391, 0.3706], ["O", 0.5046, 0.2831, 0.1779], ["B", 0.4756, 0.4042, 0.7292], ["O", 0.2921, 0.0915, 0.6636], ["O", 0.4878, 0.8119, 0.5085], ["O", 0.616, 0.5148, 0.254], ["O", 0.3526, 0.3914, 0.2457], ["Al", 0.4113, 0.6394, 0.0797], ["B", 0.6664, 0.9372, 0.7826], ["O", 0.6466, 0.8679, 0.0618], ["B", 0.1593, 0.5274, 0.9936], ["O", 0.9308, 0.7865, 0.863], ["O", 0.8566, 0.4292, 0.4856], ["O", 0.2077, 0.4557, 0.0613], ["B", 0.6323, 0.5796, 0.165], ["O", 0.9622, 0.106, 0.9762], ["O", 0.1164, 0.0085, 0.9117], ["O", 0.1358, 0.7446, 0.6246], ["B", 0.0847, 0.3125, 0.649], ["B", 0.8637, 0.0556, 0.9654], ["O", 0.0958, 0.721, 0.3707], ["O", 0.5218, 0.1725, 0.0157], ["B", 0.9226, 0.4572, 0.9232], ["O", 0.6781, 0.2331, 0.1111], ["O", 0.7906, 0.2908, 0.9641], ["B", 0.1669, 0.8092, 0.3846], ["O", 0.3425, 0.1073, 0.9966], ["O", 0.9535, 0.9488, 0.757], ["O", 0.251, 0.8629, 0.9269], ["B", 0.9591, 0.39, 0.5131], ["O", 0.4912, 0.14, 0.6771], ["B", 0.5673, 0.2298, 0.1011], ["B", 0.0651, 0.0686, 0.198], ["O", 0.6955, 0.5221, 0.4327], ["B", 0.3936, 0.5425, 0.5914], ["O", 0.6748, 0.1905, 0.6459], ["B", 0.7408, 0.3922, 0.9505], ["O", 0.2171, 0.0507, 0.4505], ["N", 0.4362, 0.4575, 0.6384], ["O", 0.309, 0.8256, 0.6605], ["O", 0.5566, 0.6137, 0.0908], ["B", 0.6918, 0.6596, 0.8489], ["O", 0.4007, 0.9027, 0.2441], ["B", 0.3167, 0.2175, 0.0093]]}, "structure_after_r2scan": {"lattice_angstrom": [[12.303, 0.058, -0.338], [0.058, 11.877, -0.233], [-0.338, -0.233, 12.089]], "sites_fractional": [["Al", 0.3581, 0.768, 0.5596], ["O", 0.9893, 0.3775, 0.6001], ["O", 0.83, 0.9081, 0.4857], ["B", 0.7772, 0.512, 0.4945], ["N", 0.7316, 0.7236, 0.9359], ["O", 0.0879, 0.6266, 0.0221], ["O", 0.1393, 0.094, 0.2991], ["O", 0.4042, 0.489, 0.0165], ["B", 0.4911, 0.9714, 0.2759], ["B", 0.6247, 0.2593, 0.3668], ["O", 0.106, 0.5203, 0.3238], ["O", 0.5099, 0.7414, 0.3677], ["O", 0.6342, 0.889, 0.8605], ["O", 0.0754, 0.0153, 0.6299], ["B", 0.7793, 0.6577, 0.0377], ["O", 0.8598, 0.9467, 0.9203], ["O", 0.1137, 0.0907, 0.1066], ["Al", 0.5252, 0.506, 0.935], ["B", 0.4003, 0.3156, 0.1838], ["O", 0.4679, 0.0493, 0.3604], ["O", 0.9006, 0.0621, 0.3968], ["O", 0.7669, 0.5534, 0.6008], ["B", 0.9831, 0.5965, 0.0291], ["Al", 0.1735, 0.0998, 0.5805], ["B", 0.0568, 0.9545, 0.7139], ["B", 0.7478, 0.8375, 0.5079], ["B", 0.1146, 0.6382, 0.607], ["B", 0.2136, 0.7842, 0.7152], ["O", 0.3291, 0.6938, 0.9892], ["O", 0.1442, 0.898, 0.7748], ["B", 0.446, 0.0744, 0.0145], ["O", 0.4277, 0.4359, 0.8269], ["B", 0.7472, 0.662, 0.6335], ["O", 0.1507, 0.9023, 0.3355], ["B", 0.1696, 0.9283, 0.8859], ["O", 0.4849, 0.968, 0.0296], ["B", 0.267, 0.7536, 0.9191], ["O", 0.312, 0.2624, 0.1159], ["O", 0.8018, 0.0963, 0.5563], ["Al", 0.227, 0.3833, 0.1821], ["B", 0.1772, 0.5993, 0.7946], ["O", 0.1242, 0.2341, 0.5788], ["B", 0.6614, 0.4699, 0.3278], ["B", 0.0792, 0.4068, 0.3283], ["B", 0.9113, 0.8927, 0.835], ["B", 0.1071, 0.6101, 0.3997], ["O", 0.1257, 0.5663, 0.6951], ["O", 0.528, 0.2442, 0.4248], ["O", 0.5387, 0.3109, 0.7302], ["O", 0.2885, 0.2809, 0.9225], ["O", 0.3404, 0.618, 0.561], ["B", 0.8565, 0.7335, 0.9222], ["B", 0.3907, 0.118, 0.662], ["N", 0.5848, 0.9888, 0.209], ["O", 0.8031, 0.4652, 0.8981], ["O", 0.6679, 0.3556, 0.3382], ["N", 0.6473, 0.1407, 0.3389], ["B", 0.6774, 0.0538, 0.2604], ["O", 0.1259, 0.3469, 0.7428], ["O", 0.6483, 0.8519, 0.4569], ["O", 0.9596, 0.4826, 0.0226], ["B", 0.4392, 0.7672, 0.2813], ["B", 0.8427, 0.0209, 0.4808], ["O", 0.2887, 0.8023, 0.4382], ["O", 0.3908, 0.6844, 0.2176], ["O", 0.7668, 0.0963, 0.0007], ["N", 0.2204, 0.7064, 0.8142], ["B", 0.0617, 0.0727, 0.0065], ["O", 0.5803, 0.603, 0.8468], ["B", 0.6703, 0.8324, 0.9529], ["B", 0.5709, 0.2166, 0.6776], ["B", 0.742, 0.2064, 0.025], ["O", 0.781, 0.0275, 0.2355], ["B", 0.728, 0.091, 0.636], ["B", 0.0892, 0.4244, 0.8147], ["N", 0.892, 0.6739, 0.0169], ["O", 0.9808, 0.4308, 0.8347], ["O", 0.0828, 0.5882, 0.507], ["Al", 0.314, 0.4241, 0.9137], ["O", 0.7745, 0.7474, 0.5705], ["O", 0.7398, 0.6045, 0.1206], ["O", 0.7127, 0.6868, 0.7375], ["N", 0.7052, 0.997, 0.6988], ["O", 0.0215, 0.3644, 0.4081], ["O", 0.96, 0.0696, 0.2115], ["O", 0.1174, 0.3384, 0.2466], ["N", 0.1751, 0.5035, 0.8764], ["B", 0.8818, 0.0537, 0.2852], ["O", 0.6304, 0.4119, 0.9642], ["B", 0.5496, 0.7971, 0.4633], ["B", 0.1756, 0.0112, 0.369], ["B", 0.5743, 0.9413, 0.0976], ["B", 0.5388, 0.1352, 0.3795], ["O", 0.5054, 0.2823, 0.1775], ["B", 0.4555, 0.391, 0.7222], ["O", 0.2932, 0.1048, 0.6777], ["O", 0.4965, 0.7996, 0.5565], ["O", 0.6177, 0.514, 0.2316], ["O", 0.3587, 0.3982, 0.2463], ["Al", 0.4061, 0.6251, 0.0896], ["B", 0.669, 0.9428, 0.7769], ["O", 0.6494, 0.8651, 0.0565], ["B", 0.1537, 0.5348, 0.996], ["O", 0.9102, 0.7768, 0.8403], ["O", 0.8615, 0.4476, 0.463], ["O", 0.2022, 0.4679, 0.0693], ["B", 0.6333, 0.578, 0.1443], ["O", 0.9571, 0.1122, 0.9858], ["O", 0.1118, 0.0196, 0.9212], ["O", 0.1367, 0.7483, 0.6257], ["B", 0.0795, 0.3165, 0.637], ["B", 0.8635, 0.0548, 0.9671], ["O", 0.1271, 0.7123, 0.3629], ["O", 0.5195, 0.1622, 0.0151], ["B", 0.9137, 0.4541, 0.9176], ["O", 0.6758, 0.2354, 0.1094], ["O", 0.7827, 0.287, 0.963], ["B", 0.1917, 0.8062, 0.3837], ["O", 0.3396, 0.1011, 0.9944], ["O", 0.955, 0.945, 0.7528], ["O", 0.24, 0.8657, 0.9467], ["B", 0.9595, 0.3985, 0.493], ["O", 0.492, 0.1298, 0.6505], ["B", 0.5661, 0.227, 0.1004], ["B", 0.0699, 0.086, 0.2099], ["O", 0.698, 0.5389, 0.4142], ["B", 0.3732, 0.5224, 0.5926], ["O", 0.6737, 0.193, 0.6553], ["B", 0.7332, 0.3897, 0.9426], ["O", 0.2277, 0.0419, 0.4655], ["N", 0.4067, 0.4238, 0.6235], ["O", 0.3094, 0.8248, 0.682], ["O", 0.5522, 0.6141, 0.072], ["B", 0.6685, 0.6591, 0.8315], ["O", 0.4274, 0.88, 0.2538], ["B", 0.3126, 0.214, 0.0054]]}, "run_times": ["r²SCAN and HSE06 on the channel's crystal in our DFT code (4 atoms): 11 s on 16 vCPUs (Intel Xeon).", "melt, quench and vibrations of the glass with PET-MAD, 6 runs (136 atoms): 2,323 to 4,282 s each on 4 vCPUs (AMD EPYC).", "r²SCAN relaxation of the glass in our DFT code, 6 runs (136 atoms): 368 to 772 s each on 16 vCPUs (Intel Xeon).", "levels of the glass in our DFT code, once with HSE06 and twice with dielectric-dependent PBE0, 6 runs (136 atoms): 414 to 582 s each on 16 vCPUs (Intel Xeon).", "melt and quench of the insulator on the channel with PET-MAD, 10 runs (320 atoms): 1,264 to 1,703 s each on 16 vCPUs (AMD EPYC, Intel Xeon).", "r²SCAN relaxation of the stack in our DFT code, 10 runs (410 atoms): 531 to 2,457 s each on 16 vCPUs (Intel Xeon)."]}